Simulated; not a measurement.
{"title": "On InF₃(01-12), Si(CH₃)₃(NMe₂) hands one NMe₂ to one In atom, and leaves with one of the surface's halogen atoms", "sort": "barrier of a ligand exchange", "process": "A model of a step in thermal atomic layer etching. Materials and reagents are varied systematically, so this pair needn't be a known or workable etch.", "equation": "F* + Si(CH₃)₃(NMe₂) → NMe₂* + SiF(CH₃)₃", "notation": "A star marks what is bound to the surface. Each gas is the one written molecule, though some would condense or form dimers, as those of Al and Ga do strongly. NMe₂ is dimethylamide.", "surface": "InF₃(01-12). The reacting atom is one of the top In atoms, chosen for its low coordination. It starts with 6 F as neighbours, of which no F is terminal. Only paths that hand the ligand to that atom were searched.", "series": [{"series": "On fluorides and fluorinated surfaces, Si(CH₃)₃(NMe₂) hands one NMe₂ to a metal atom, and leaves with one of the surface's halogen atoms", "what_changes": "the surface", "here": "InF₃(01-12)"}, {"series": "On InF₃(01-12), a reagent hands one NMe₂ to one In atom, and leaves with one of the surface's halogen atoms", "what_changes": "the reagent", "here": "Si(CH₃)₃(NMe₂)"}, {"series": "On InF₃(01-12), Si(CH₃)₃L hands one L to one In atom, and leaves with one of the surface's halogen atoms", "what_changes": "the ligand L", "here": "NMe₂"}], "method": {"slab": "The slab was cut from the crystal, at r²SCAN+rVV10's lattice, as a stoichiometric and nonpolar one whose ending the learned potential PET-MAD chose. Both its sides were relaxed in r²SCAN+rVV10 before its lowest atoms were held. As it relaxed, the face rebuilt itself, so that its top octahedra share edges in pairs, and none has a terminal F. For this record DFT relaxed all but the 24 held atoms of the slab's 96 (In₂₄F₇₂), in a periodic cell of 11.46 by 11.74 Å at 61° (1.17 nm²) that is 27.5 Å high.", "dft": "Plane-wave PAW DFT, with a cutoff of 570 eV (around which the plane waves fade out), the Γ point alone, Gaussian smearing of 0.02 eV and a dipole correction. Each gas is one molecule in a box, at the same cutoff. Structures were converged on r²SCAN+rVV10's own forces, to 0.03 eV/Å unless a doubt says otherwise, by our optimiser, in which a learned potential only chooses the next point. Each energy is then a single point with a search for lower electronic states, magnetic ones included. The values in HSE06-D3(BJ), rev-vdW-DF2 and RPBE are such single points on r²SCAN+rVV10's structures, and not those methods' own minima or saddles. RPBE has no dispersion term, so can put a state that dispersion binds, as it does a large adsorbed molecule, far too high.", "search": "Paths were searched with the potential PET-MAD (PET-MAD-S 1.6, learned from r²SCAN without spin), with D3(BJ) added. From 16 choices of reacting atoms it relaxed 213 poses with the bonds half made, tried to climb from 35 of them to saddles, and drove the bonds from 20 other starts, and found 19 paths, repeats included. The choices were of these sorts: Si goes to a bridging F of the same In atom; Si goes to a bridging F that isn't bonded to that In atom. 5 of the lowest paths were then tried in DFT. The record gives one that runs downhill from the gas if there is one, and otherwise the lowest, preferring those without side reactions. Each saddle has a negative curvature in DFT, and was followed down on both sides. A lower path, or another reaction altogether, may exist. Any barrier between the gas and the path's start wasn't searched for in DFT. Where a path's products lie above its saddle, it was ranked mostly by their energy in the potential. The potential also searched for deeper bound states, from about 30 starts in which the ligand had already passed. By the potential, none was deep enough for its rise to the products to exceed the path's largest.", "zero_point_terms": "They are harmonic, from the vibrations of 15 atoms at and around the reacting bonds, with all the others held. None is given for a value whose free molecule isn't wholly among those atoms.", "warnings": "The optimiser's points go through the program's interface for dynamics, which can warn of a trajectory's energy whenever the search jumps to an unrelated structure. A real change of electronic state at a given structure shows against its single point, and is then listed as a doubt."}, "known_errors": ["This sort missed our check against the temperatures at which chlorosilanes begin to exchange Cl for F on fluoride powders, which tests only an order. Over 14 cases, the path's highest point over the free reagent in r²SCAN+rVV10 put 16 of 22 like pairs (73%) in the measured order, where the mark was 75% and chance gives 50%. No other reagent or sort of surface was tested. Si(CH₃)₄, which doesn't react, lay above SiCl₄ on 5 of the 5 fluorides that have both values, where the mark was 5 of 6. No single step's measured barrier was found.", "A search with twice the effort and another seed led DFT to a highest saddle or a product over 0.1 eV lower in 8 of 28 repeated cases (by up to 1.19 eV), and to another sort of outcome in 3. On bare oxides alone, it found a lower one in 4 of 7. A finer k-mesh changed 14 cases' energies by 0.003 eV on average (0.4% of their mean size), and by at most 0.01.", "Molecules and crystals passed our check of the changes between like cases, against measured or tabulated enthalpies, which include the vibrations that these energies lack. r²SCAN+rVV10's mean errors, with their shares of the enthalpies' mean size, were 0.17 eV (5%) for 19 sublimations of halides, 0.10 eV (9%) for 13 gaseous dimers and adducts, 0.31 eV (33%) for 9 gas reactions that each exchange two to four F for Cl (half of it from InF₃ alone) and 0.33 eV (35%) for 4 reactions that form gaseous acetylacetonates. In the first two groups its values mostly lie above the enthalpies. On r²SCAN+rVV10's structures the four shares were 4, 8, 50 and 52% in HSE06-D3(BJ); 11, 10, 39 and 46% in rev-vdW-DF2; 43, 42, 41 and 53% in RPBE; 4, 5, 35 and 24% in ωB97M-V.", "Energies are electronic ones, extrapolated to no smearing, with no zero-point, thermal or entropy terms and no spin–orbit coupling. They hold for this slab and coverage, and the slab's size wasn't varied for this case."], "doubts": ["Some of these results are doubtful; see the notes after them."], "reacting_bonds": {"site_and_mechanism": "Si goes to a bridging F of the same In atom", "bonds_to_form": ["N110–In22", "Si97–F91"], "bonds_to_break": ["Si97–N110"], "bonds_free_to_break_or_stay": ["F91–In22"]}, "outcome": "One saddle was found on the path.", "values": [{"quantity": "barrier", "definition": "The energy of the saddle less that of the path's start.", "eV": {"r²SCAN+rVV10": 0.88, "HSE06-D3(BJ)": 0.85, "rev-vdW-DF2": 0.81, "RPBE": 0.87}, "agreement": "The slab's 3 methods with dispersion span 0.07 eV, or 8% of r²SCAN+rVV10's value.", "zero_point_term_to_add_eV": {"r²SCAN+rVV10": -0.02}}, {"quantity": "saddle's energy from the gas", "definition": "The energy of the saddle less that of the reactants apart. It's negative where the saddle lies below the gas's level.", "eV": {"r²SCAN+rVV10": -0.25, "HSE06-D3(BJ)": -0.12, "rev-vdW-DF2": -0.09, "RPBE": 1.35}, "agreement": "The slab's 3 methods with dispersion agree on the sign, and span 0.16 eV, or 64% of r²SCAN+rVV10's value. RPBE, without dispersion, has the opposite sign to r²SCAN+rVV10."}, {"quantity": "reverse barrier", "definition": "The energy of the saddle less that of the path's end.", "eV": {"r²SCAN+rVV10": 0.47, "HSE06-D3(BJ)": 0.6, "rev-vdW-DF2": 0.61, "RPBE": 1.06}, "agreement": "The slab's 3 methods with dispersion span 0.14 eV, or 30% of r²SCAN+rVV10's value.", "zero_point_term_to_add_eV": {"r²SCAN+rVV10": -0.01}}, {"quantity": "largest rise", "definition": "Each method's own largest rise from one state to a later one, between the reactants and the products, among the states that it calculated. In r²SCAN+rVV10 it's from the path's start to the saddle.", "eV": {"r²SCAN+rVV10": 0.88, "HSE06-D3(BJ)": 0.85, "rev-vdW-DF2": 0.81, "RPBE": 1.35}, "agreement": "The slab's 3 methods with dispersion span 0.07 eV, or 8% of r²SCAN+rVV10's value.", "zero_point_term_to_add_eV": {"r²SCAN+rVV10": -0.02}}, {"quantity": "adsorption energy", "definition": "The energy of the path's start less that of the reactants apart. It's negative where the gas binds, before it reacts. Only places near the reacting sites were searched.", "eV": {"r²SCAN+rVV10": -1.13, "HSE06-D3(BJ)": -0.97, "rev-vdW-DF2": -0.9, "RPBE": 0.48}, "agreement": "The slab's 3 methods with dispersion agree on the sign, and span 0.23 eV, or 20% of r²SCAN+rVV10's value. RPBE, without dispersion, has the opposite sign to r²SCAN+rVV10."}, {"quantity": "reaction energy", "definition": "The energy of the products apart less that of the reactants apart. It's negative where the step releases energy. The surface after was relaxed from this path's end, and may not be in its lowest form.", "eV": {"r²SCAN+rVV10": -0.83, "HSE06-D3(BJ)": -0.81, "rev-vdW-DF2": -0.84, "RPBE": -0.39}, "agreement": "The slab's 3 methods with dispersion agree on the sign, and span 0.03 eV, or 4% of r²SCAN+rVV10's value. RPBE, without dispersion, has the same sign as r²SCAN+rVV10."}, {"quantity": "reaction energy before anything leaves", "definition": "The energy of the path's end less that of the reactants apart.", "eV": {"r²SCAN+rVV10": -0.72, "HSE06-D3(BJ)": -0.72, "rev-vdW-DF2": -0.7, "RPBE": 0.29}, "agreement": "The slab's 3 methods with dispersion agree on the sign, and span 0.02 eV, or 3% of r²SCAN+rVV10's value. RPBE, without dispersion, has the opposite sign to r²SCAN+rVV10."}, {"quantity": "desorption energy of what leaves", "definition": "The energy of the products apart less that of the path's end. It includes the surface's relaxation afterwards, and no barrier to it was searched for.", "eV": {"r²SCAN+rVV10": -0.11, "HSE06-D3(BJ)": -0.09, "rev-vdW-DF2": -0.14, "RPBE": -0.69}, "agreement": "The slab's 3 methods with dispersion agree on the sign, and span 0.05 eV, or 45% of r²SCAN+rVV10's value. RPBE, without dispersion, has the same sign as r²SCAN+rVV10."}], "notes": ["No rate is given, since the barrier or the vibrations that were calculated don't support one."], "states": {"about": "All of these are r²SCAN+rVV10's, unless a key names another method. An atom's number is its place in the cell, and a bonded neighbour is any atom within about 1.3 times the sum of the covalent radii, which at a saddle can be a mere contact. Energies count from the surface before the step, with any arriving gas far away. An imaginary wavenumber is from DFT's curvature along a direction that the optimiser's model gave, so its size is a lower limit. A slab's gap and edges are those of the whole thin slab at its k-points, surface states and underside included, so they aren't the material's own. Where a molecule has no bound empty level, its LUMO is a state of its box. The dipole is the whole cell's, and is positive where its positive end is on top.", "in_order": [{"state": "the surface before the step", "is": "a minimum", "lengths_Å": {"F91–In22": 2.13}, "bonded_neighbours_Å": {"In22": "F41 2.08, F42 2.08, F74 2.09, F86 2.09, F88 2.10, F91 2.13", "F91": "In24 2.12, In22 2.13"}, "bader_charges_e": {"In22": 2.23, "F91": -0.73}, "gap_eV": {"r²SCAN+rVV10": 4.74, "HSE06-D3(BJ)": 6.19}, "band_edges_from_the_vacuum_eV": {"r²SCAN+rVV10": {"highest_filled": -9.61, "lowest_empty": -4.86}, "HSE06-D3(BJ)": {"highest_filled": -10.72, "lowest_empty": -4.54}}, "dipole_e_Å": -0.01}, {"state": "the arriving gas", "is": "a molecule of SiC₅H₁₅N", "lengths_Å": {"Si97–N110": 1.74}, "bonded_neighbours_Å": {"Si97": "N110 1.74, C106 1.87, C102 1.87, C98 1.88", "N110": "C112 1.45, C111 1.45, Si97 1.74"}, "bader_charges_e": {"Si97": 3.02, "N110": -1.51}, "homo_lumo_gap_eV": {"r²SCAN+rVV10": 4.76, "HSE06-D3(BJ)": 5.12}}, {"state": "the path's start", "is": "a minimum", "energy_eV": -1.13, "lengths_Å": {"N110–In22": 2.39, "Si97–F91": 3.33, "Si97–N110": 1.83, "F91–In22": 2.28}, "bonded_neighbours_Å": {"In22": "F41 2.10, F74 2.11, F86 2.11, F88 2.12, F42 2.23, F91 2.28, N110 2.39", "F91": "In24 2.04, In22 2.28", "Si97": "N110 1.83, C98 1.86, C106 1.86, C102 1.87", "N110": "C112 1.49, C111 1.49, Si97 1.83, In22 2.39"}, "bader_charges_e": {"In22": 2.17, "F91": -0.76, "Si97": 2.98, "N110": -1.41, "sum over the atoms from the gas": 0.2}, "gap_eV": {"r²SCAN+rVV10": 2.99, "HSE06-D3(BJ)": 3.95}, "dipole_e_Å": 0.65}, {"state": "the saddle", "is": "a saddle", "energy_eV": -0.25, "lengths_Å": {"N110–In22": 2.23, "Si97–F91": 1.97, "Si97–N110": 2.04, "F91–In22": 3.04}, "angles_deg": {"Si97–N110–In22": 117, "F91–In22–N110": 52, "N110–Si97–F91": 75, "In22–F91–Si97": 91}, "imaginary_wavenumber_per_cm": 41, "bonded_neighbours_Å": {"In22": "F86 2.08, F41 2.09, F88 2.13, F42 2.13, F74 2.14, N110 2.23", "F91": "Si97 1.97, In24 2.07", "Si97": "C102 1.87, C106 1.90, C98 1.91, F91 1.97, N110 2.04", "N110": "C111 1.49, C112 1.49, Si97 2.04, In22 2.23"}, "bader_charges_e": {"In22": 2.12, "F91": -0.83, "Si97": 2.97, "N110": -1.28}, "gap_eV": {"r²SCAN+rVV10": 1.94, "HSE06-D3(BJ)": 2.84}, "dipole_e_Å": 0.3}, {"state": "the path's end", "is": "a minimum", "energy_eV": -0.72, "lengths_Å": {"N110–In22": 2.09, "Si97–F91": 1.67, "Si97–N110": 3.88, "F91–In22": 3.87}, "bonded_neighbours_Å": {"In22": "N110 2.09, F42 2.11, F86 2.13, F41 2.14, F88 2.17, F74 2.19", "F91": "Si97 1.67, In24 2.17", "Si97": "F91 1.67, C102 1.85, C106 1.85, C98 1.85", "N110": "C112 1.45, C111 1.46, In22 2.09"}, "bader_charges_e": {"In22": 2.06, "F91": -0.87, "Si97": 3.04, "N110": -1.13}, "gap_eV": {"r²SCAN+rVV10": 0.49, "HSE06-D3(BJ)": 1.4}, "dipole_e_Å": 0.53}, {"state": "the surface after the step", "is": "a minimum", "lengths_Å": {"N110–In22": 2.23}, "bonded_neighbours_Å": {"In22": "F42 2.09, F41 2.09, F86 2.10, F74 2.13, F88 2.13, N110 2.23", "N110": "C112 1.48, C111 1.48, In22 2.23, In24 2.24"}, "bader_charges_e": {"In22": 2.12, "N110": -1.17}, "gap_eV": {"r²SCAN+rVV10": 2.64, "HSE06-D3(BJ)": 3.62}, "band_edges_from_the_vacuum_eV": {"r²SCAN+rVV10": {"highest_filled": -6.86, "lowest_empty": -4.22}, "HSE06-D3(BJ)": {"highest_filled": -7.5, "lowest_empty": -3.89}}, "dipole_e_Å": 0.39, "other_bonds_since_the_reactants": "In24–N110 formed"}, {"state": "the leaving gas", "is": "a molecule of SiC₃H₉F", "lengths_Å": {"Si97–F91": 1.61}, "bonded_neighbours_Å": {"F91": "Si97 1.61", "Si97": "F91 1.61, C102 1.86, C98 1.86, C106 1.86"}, "bader_charges_e": {"F91": -0.88, "Si97": 3.06}, "homo_lumo_gap_eV": {"r²SCAN+rVV10": 7.31, "HSE06-D3(BJ)": 7.63}}]}, "structures": {"about": "Positions in Å of the reacting groups and the atoms that hold them, with the vacuum along +z. The minima and saddles are r²SCAN+rVV10's. The slab is periodic in its plane, so two bonded atoms may be printed a cell apart.", "the path's start": "In22 1.99 -0.22 15.27; In24 4.43 -2.58 14.78; F41 0.48 1.22 15.51; F42 1.42 0.46 13.24; F74 3.39 1.31 15.65; F86 3.13 -1.28 13.84; F88 0.33 -1.51 15.02; F91 3.75 -1.32 16.23; Si97 2.54 0.54 18.72; C98 4.34 0.12 18.59; H99 4.86 0.68 19.38; H100 4.54 -0.94 18.75; H101 4.77 0.40 17.63; C102 2.00 0.15 20.48; H103 2.22 -0.88 20.77; H104 2.57 0.80 21.15; H105 0.95 0.35 20.66; C106 2.22 2.34 18.36; H107 2.11 2.53 17.30; H108 1.33 2.72 18.86; H109 3.07 2.93 18.72; N110 1.49 -0.45 17.60; C111 0.07 -0.06 17.85; C112 1.59 -1.90 17.93; H113 -0.04 1.02 17.79; H114 -0.24 -0.41 18.84; H115 -0.59 -0.51 17.10; H116 2.62 -2.23 17.88; H117 1.18 -2.09 18.92; H118 1.01 -2.49 17.21", "the saddle": "In22 1.87 -0.12 15.20; In24 4.49 -2.65 14.92; F41 0.10 0.97 15.49; F42 1.49 0.53 13.21; F74 3.30 1.41 15.62; F86 3.40 -1.08 14.18; F88 0.43 -1.61 14.72; F91 3.91 -1.79 16.72; Si97 3.80 -0.56 18.25; C98 5.70 -0.75 18.15; H99 6.10 -0.48 19.13; H100 6.04 -1.76 17.90; H101 6.13 -0.04 17.43; C102 3.38 -1.66 19.72; H103 3.36 -2.71 19.45; H104 4.18 -1.53 20.45; H105 2.44 -1.41 20.22; C106 3.81 1.27 18.77; H107 3.70 1.94 17.92; H108 3.05 1.54 19.50; H109 4.78 1.47 19.21; N110 1.95 -0.50 17.40; C111 1.11 0.52 18.08; C112 1.24 -1.80 17.61; H113 1.43 1.53 17.83; H114 1.16 0.38 19.16; H115 0.07 0.40 17.77; H116 1.77 -2.61 17.13; H117 1.13 -2.00 18.67; H118 0.23 -1.73 17.19", "the path's end": "In22 1.82 -0.11 15.21; In24 4.54 -2.71 14.84; F41 0.00 0.96 15.55; F42 1.52 0.53 13.21; F74 3.27 1.48 15.58; F86 3.50 -1.06 14.33; F88 0.39 -1.62 14.59; F91 4.72 -2.04 16.90; Si97 5.33 -2.08 18.45; C98 6.79 -3.21 18.35; H99 7.32 -3.23 19.31; H100 6.48 -4.23 18.11; H101 7.49 -2.87 17.59; C102 3.94 -2.76 19.48; H103 3.59 -3.71 19.08; H104 4.27 -2.92 20.51; H105 3.10 -2.06 19.48; C106 5.74 -0.32 18.82; H107 4.86 0.31 18.69; H108 6.08 -0.21 19.86; H109 6.53 0.05 18.17; N110 1.92 -0.68 17.22; C111 1.89 0.46 18.12; C112 0.88 -1.63 17.60; H113 2.65 1.19 17.85; H114 2.10 0.11 19.15; H115 0.92 0.97 18.15; H116 0.95 -2.53 16.99; H117 1.02 -1.92 18.65; H118 -0.14 -1.22 17.52"}, "notes_on_the_results": {"doubts": ["What leaves is still bonded at the path's end (In24–F91), yet its leaving costs little or nothing. The surface's rearrangement afterwards probably hides that cost, so the desorption energy and the largest rise may be far too low.", "The highest saddle lies 0.8 eV above the top of the potential's best path. Either the potential is that far off here, or DFT has lost a lower route."]}, "run_times": ["search for a molecule's low forms with the learned potential OrbMol-v2, 2 runs (14 to 22 atoms): 22 to 108 s each on 8 vCPUs (AMD EPYC).", "search for the step's paths with the learned potential PET-MAD and D3(BJ) (118 atoms): 6,633 s on 16 vCPUs (AMD EPYC).", "r²SCAN+rVV10 relaxation, with the learned potential PET-MAD choosing the steps, 9 runs (96 to 118 atoms): 27 to 258 s each on 16 vCPUs (AMD EPYC, Intel Xeon).", "r²SCAN+rVV10 single point, with a search for lower electronic states, 12 runs (96 to 118 atoms): 42 to 130 s each on 16 vCPUs (AMD EPYC, AMD EPYC 9755, AMD EPYC 9R45, Intel Xeon, Intel Xeon 6975P-C).", "r²SCAN+rVV10 relaxation of a molecule in the DFT code, with the learned potential PET-MAD choosing the steps, 3 runs (14 to 22 atoms): 24 to 84 s each on 8 vCPUs (AMD EPYC, Intel Xeon).", "r²SCAN+rVV10 single point of a molecule in the DFT code, with a search for lower electronic states, 5 runs (14 to 22 atoms): 28 to 99 s each on 8 vCPUs (AMD EPYC, AMD EPYC 9755, Intel Xeon).", "r²SCAN+rVV10 search for saddles and their ends in the DFT code, with the learned potential PET-MAD choosing the steps (118 atoms): 5,379 s on 16 vCPUs (Intel Xeon).", "rev-vdW-DF2 single point of a molecule in the DFT code, with a search for lower electronic states, 4 runs (14 to 22 atoms): 25 to 68 s each on 8 vCPUs (AMD EPYC).", "RPBE single point of a molecule in the DFT code, with a search for lower electronic states, 4 runs (14 to 22 atoms): 15 to 38 s each on 8 vCPUs (AMD EPYC).", "HSE06-D3(BJ) single point of a molecule in the DFT code, with a search for lower electronic states, 2 runs (22 atoms): 17 to 21 s each on one H200.", "HSE06-D3(BJ) single point of a molecule in the DFT code, with a search for lower electronic states, 2 runs (14 atoms): 38 to 40 s each on 8 vCPUs (AMD EPYC).", "rev-vdW-DF2 single point, with a search for lower electronic states, 3 runs (96 to 104 atoms): 25 to 79 s each on 16 vCPUs (AMD EPYC, Intel Xeon).", "RPBE single point, with a search for lower electronic states, 3 runs (96 to 104 atoms): 19 to 35 s each on 16 vCPUs (AMD EPYC).", "HSE06-D3(BJ) single point, with a search for lower electronic states, 2 runs (96 atoms): 14 to 15 s each on one H200.", "rev-vdW-DF2 single points on 4 structures in the DFT code, with a search for lower electronic states (118 atoms): 302 s on 16 vCPUs (Intel Xeon 6975P-C).", "RPBE single points on 4 structures in the DFT code, with a search for lower electronic states (118 atoms): 159 s on 16 vCPUs (Intel Xeon 6975P-C).", "HSE06-D3(BJ) single points on 4 structures in the DFT code, with a search for lower electronic states (118 atoms): 58 s on one H100.", "r²SCAN+rVV10 force constants by finite differences in the DFT code, 5 runs (96 to 118 atoms): 266 to 1,530 s each on 16 vCPUs (AMD EPYC, Intel Xeon).", "r²SCAN+rVV10 force constants by finite differences in the DFT code, 2 runs (14 to 22 atoms): 160 to 302 s each on 8 vCPUs (AMD EPYC).", "search for bound states with the learned potential PET-MAD and D3(BJ) (118 atoms): 333 s on 16 vCPUs (AMD EPYC).", "ωB97M-V single point, with a search for lower electronic states (96 atoms): 20 s on one H200.", "search for low forms with the learned potential PET-MAD and D3(BJ) (104 atoms): 1,276 s on 16 vCPUs (AMD EPYC).", "HSE06-D3(BJ) single point, with a search for lower electronic states (104 atoms): 493 s on 16 vCPUs (AMD EPYC).", "ωB97M-V single point, with a search for lower electronic states (104 atoms): 1,243 s on 16 vCPUs (Intel Xeon).", "r²SCAN+rVV10 relaxation of a molecule in the DFT code, with the learned potential OrbMol-v2 choosing the steps, 2 runs (14 to 22 atoms): 19 to 61 s each on 16 vCPUs (AMD EPYC).", "ωB97M-V single point of a molecule in the DFT code, with a search for lower electronic states, 2 runs (14 to 22 atoms): 18 to 19 s each on one H200.", "a run of the DFT code that needed more memory (14 atoms): 55 s on 8 vCPUs (AMD EPYC)."]}